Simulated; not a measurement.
{"pair": "Ar–Rh", "atomic_numbers": [18, 45], "series": ["Short-range repulsion between Ar and another atom", "Short-range repulsion between Rh and another atom"], "about": "The energy of two neutral atoms as they're pushed together, over that of the separate atoms in the same method. It sets how an ion scatters and slows in plasma etching, sputtering and implantation. Each value is that of the lowest electronic state found with the nuclei at rest. A real collision can be too fast to stay in that state, and can eject electrons, and in a solid the neighbours change the last few eV.", "method": "All-electron calculations in PySCF, spin-unrestricted, with scalar relativity (spin-free X2C), Gaussian nuclei, density fitting and no spin–orbit coupling. The basis is Dyall's uncontracted all-electron triple-zeta one, to which we added even-tempered diffuse functions, and d and f functions in its gaps. It has no counterpoise correction. Of the functionals, r²SCAN is the main one, and only ωB97M-V has a term for dispersion.", "search": "At each distance r²SCAN searched the spins and the numbers of filled σ, π, δ and φ orbitals, in the like double-zeta basis, with real orbitals and the symmetry C2v. It moved one electron at a time, tried the neighbouring distances' configurations and orbitals, and tried opposite spins on the two atoms. The other methods ranked up to twelve of its configurations within 2 eV of its lowest, in that basis. Its own lowest few and each of theirs were then run in the triple-zeta basis, where each method gives its lowest. They all start from r²SCAN's orbitals, so they can miss a state that it puts higher or lacks, as where Hartree–Fock would part the two spins further, or slide into another of the same symmetry. No solution's stability was tested, so one may be a saddle point, and too high. For each free atom, up to eight within 2 eV were run in every method. A d-block atom was also run from every high-spin filling of its s and d orbitals, and of their hybrids. Under about 100 eV, Hartree–Fock then made a like search of its own for the pair, and gives the lower of its two results. MP2 and CCSD(T) weren't run on that search's states.", "correlated_methods": "CCSD(T) is unrestricted MP2 in the triple-zeta basis, plus the difference between CCSD(T) and MP2 in the double-zeta one, without its highest empty orbitals. For the pair it's the lowest over the configurations that are lowest in r²SCAN, ωB97M-V or MP2. A run with an amplitude over 0.6 has broken down, and isn't counted, for the pair or for an atom. CCSD(T) also needs the same Hartree–Fock determinant in both bases. So under 100 eV it isn't given where a jump in the difference between their MP2 correlation energies suggests otherwise, as at about 0.2% of points. MP2 and CCSD(T) correlate the outer 25 of the 63 electrons, and are given only at distances where a gap still lies between those and the rest. In MP2 tests of four heavy pairs that freeze shallow shells, that raised the repulsion by up to 4% at 20 to 110 eV, and by up to 16% at a few eV.", "formulas": "ZBL, Kr–C and Molière aren't calculations of this pair. They're the general screened Coulomb formulas that simulators of sputtering and implantation use, with the last two on Firsov's screening length, as in SDTrimSP's manual (Mutzke et al., report IPP 2019-02).", "numerical_checks": "A sample of 89 pairs was searched again, about twice as widely. Atoms with open d shells are the hardest to search, and there is one such atom in 39 of those pairs, and two in 14. Of the sample's 1845 distances, the second search was over 0.05 eV lower at 5 (at worst by 0.08 eV, for Mg–La at 2.2 Å, or 4% of its energy of 2.11 eV), and the first at 4 (at worst by 0.12 eV, for Br–Zr at 2 Å, or 7.1% of its energy of -1.67 eV). At 24 test geometries of 12 pairs, a much finer grid, exact integrals on the same density, and dropping fewer nearly dependent functions each moved r²SCAN's repulsion by at most 0.004 eV, and at most 0.7%.", "lab_check": "This sort of pair hasn't been checked against measurements, which we have only for pairs of noble gases. Pairs of noble gases missed our check against 26 curves of 14 pairs, which were fitted to the scattering of fast beams between 1954 and 1974, and mostly come from one review (Leonas, Sov. Phys. Usp. 15, 266 (1973)). At the middles of those curves, from 0.4 to 78 eV, r²SCAN's closest approach is off by a mean 5.4% (the mark was 5%, the signed mean is +3.7% and the worst 13%), CCSD(T)'s by 5.4% and the ZBL formula's by 9.7%. In its changes between pairs, of a mean 0.61 Å, r²SCAN is off by 21% (the mark was a third), with the right sign in 219 of the 222 over 0.1 Å.", "doubts": ["Some of these results are doubtful; see the notes after them."], "free_atoms_in_r²SCAN": {"Ar": {"spin": 0, "highest_filled_level_eV": -10.71}, "Rh": {"spin": 3, "highest_filled_level_eV": -4.94, "spin_in_other_methods": {"LDA": 1, "MP2": 1}}}, "energies_eV": [{"distance_Å": 0.25, "r²SCAN": 8604.3, "LDA": 8583.4, "PBE0": 8600.3, "ωB97M-V": 8605.0, "Hartree–Fock": 8615.8, "ZBL": 8643.7, "Kr–C": 8525.1, "Molière": 8506.3}, {"distance_Å": 0.3, "r²SCAN": 5720.2, "LDA": 5701.8, "PBE0": 5717.3, "ωB97M-V": 5721.5, "Hartree–Fock": 5733.0, "MP2": 5727.9, "CCSD(T)": 5728.6, "ZBL": 5619.4, "Kr–C": 5582.8, "Molière": 5760.3}, {"distance_Å": 0.35, "r²SCAN": 3950.8, "LDA": 3935.9, "PBE0": 3948.5, "ωB97M-V": 3951.5, "Hartree–Fock": 3960.6, "MP2": 3956.9, "CCSD(T)": 3957.3, "ZBL": 3812.1, "Kr–C": 3806.6, "Molière": 4082.8}, {"distance_Å": 0.4, "r²SCAN": 2745.1, "LDA": 2733.2, "PBE0": 2743.3, "ωB97M-V": 2745.4, "Hartree–Fock": 2752.0, "MP2": 2747.7, "CCSD(T)": 2748.4, "ZBL": 2673.6, "Kr–C": 2676.6, "Molière": 2988.5}, {"distance_Å": 0.45, "r²SCAN": 1969.5, "LDA": 1959.4, "PBE0": 1968.3, "ωB97M-V": 1969.9, "Hartree–Fock": 1975.8, "MP2": 1971.1, "CCSD(T)": 1972.1, "ZBL": 1926.0, "Kr–C": 1929.0, "Molière": 2239.1}, {"distance_Å": 0.5, "r²SCAN": 1452.6, "LDA": 1443.7, "PBE0": 1451.7, "ωB97M-V": 1453.1, "Hartree–Fock": 1458.7, "MP2": 1453.9, "CCSD(T)": 1455.0, "ZBL": 1418.2, "Kr–C": 1418.9, "Molière": 1706.8}, {"distance_Å": 0.6, "r²SCAN": 839.5, "LDA": 832.2, "PBE0": 838.9, "ωB97M-V": 840.0, "Hartree–Fock": 845.0, "MP2": 840.7, "CCSD(T)": 841.7, "ZBL": 809.8, "Kr–C": 806.5, "Molière": 1028.6}, {"distance_Å": 0.7, "r²SCAN": 507.1, "LDA": 501.4, "PBE0": 506.8, "ωB97M-V": 507.8, "Hartree–Fock": 512.5, "MP2": 507.9, "CCSD(T)": 509.0, "ZBL": 487.1, "Kr–C": 482.7, "Molière": 640.8}, {"distance_Å": 0.8, "r²SCAN": 301.6, "LDA": 296.9, "PBE0": 301.4, "ωB97M-V": 302.2, "Hartree–Fock": 306.6, "MP2": 301.6, "CCSD(T)": 302.9, "ZBL": 304.6, "Kr–C": 300.4, "Molière": 408.4}, {"distance_Å": 0.9, "r²SCAN": 181.0, "LDA": 177.2, "PBE0": 180.9, "ωB97M-V": 181.5, "Hartree–Fock": 185.5, "MP2": 180.8, "CCSD(T)": 181.9, "ZBL": 196.3, "Kr–C": 192.5, "Molière": 264.6}, {"distance_Å": 1.0, "r²SCAN": 112.0, "LDA": 108.7, "PBE0": 112.0, "ωB97M-V": 112.5, "Hartree–Fock": 116.5, "MP2": 111.5, "CCSD(T)": 112.8, "ZBL": 129.6, "Kr–C": 126.2, "Molière": 173.6}, {"distance_Å": 1.1, "r²SCAN": 71.54, "LDA": 68.5, "PBE0": 71.57, "ωB97M-V": 71.97, "Hartree–Fock": 76.02, "MP2": 70.51, "CCSD(T)": 72.12, "ZBL": 87.34, "Kr–C": 84.17, "Molière": 115.1}, {"distance_Å": 1.2, "r²SCAN": 46.34, "LDA": 43.57, "PBE0": 46.48, "ωB97M-V": 46.96, "Hartree–Fock": 51.27, "MP2": 45.34, "CCSD(T)": 46.87, "ZBL": 59.96, "Kr–C": 56.9, "Molière": 76.93}, {"distance_Å": 1.3, "r²SCAN": 30.33, "LDA": 27.77, "PBE0": 30.46, "ωB97M-V": 30.86, "Hartree–Fock": 35.02, "MP2": 29.41, "CCSD(T)": 30.79, "ZBL": 41.85, "Kr–C": 38.88, "Molière": 51.78}, {"distance_Å": 1.4, "r²SCAN": 19.86, "LDA": 17.51, "PBE0": 19.98, "ωB97M-V": 20.29, "Hartree–Fock": 24.2, "MP2": 19.06, "CCSD(T)": 20.25, "ZBL": 29.65, "Kr–C": 26.79, "Molière": 35.06}, {"distance_Å": 1.5, "r²SCAN": 12.95, "LDA": 10.81, "PBE0": 13.05, "ωB97M-V": 13.26, "Hartree–Fock": 16.85, "MP2": 12.24, "CCSD(T)": 13.26, "ZBL": 21.3, "Kr–C": 18.59, "Molière": 23.86}, {"distance_Å": 1.6, "r²SCAN": 8.395, "LDA": 6.452, "PBE0": 8.473, "ωB97M-V": 8.57, "Hartree–Fock": 11.66, "MP2": 7.74, "CCSD(T)": 8.617, "ZBL": 15.5, "Kr–C": 12.97, "Molière": 16.31}, {"distance_Å": 1.8, "r²SCAN": 3.204, "LDA": 1.696, "PBE0": 3.23, "ωB97M-V": 3.096, "Hartree–Fock": 5.77, "MP2": 2.816, "CCSD(T)": 3.293, "ZBL": 8.489, "Kr–C": 6.402, "Molière": 7.712}, {"distance_Å": 2.0, "r²SCAN": 1.172, "LDA": -0.11, "PBE0": 1.169, "ωB97M-V": 0.889, "Hartree–Fock": 3.029, "MP2": 0.87, "ZBL": 4.836, "Kr–C": 3.205, "Molière": 3.691}, {"distance_Å": 2.2, "r²SCAN": 0.504, "LDA": -0.594, "PBE0": 0.478, "ωB97M-V": 0.095, "Hartree–Fock": 1.538, "MP2": -0.1, "CCSD(T)": 0.351, "ZBL": 2.844, "Kr–C": 1.622, "Molière": 1.784}, {"distance_Å": 2.4, "r²SCAN": 0.328, "LDA": -0.591, "PBE0": 0.315, "ωB97M-V": -0.14, "Hartree–Fock": 0.843, "MP2": -0.217, "CCSD(T)": 0.171, "ZBL": 1.715, "Kr–C": 0.828, "Molière": 0.87}, {"distance_Å": 2.6, "r²SCAN": 0.135, "LDA": -0.454, "PBE0": 0.231, "ωB97M-V": -0.173, "Hartree–Fock": 0.502, "MP2": 0.219, "CCSD(T)": 0.204, "ZBL": 1.055, "Kr–C": 0.425, "Molière": 0.427}, {"distance_Å": 2.8, "r²SCAN": 0.042, "LDA": -0.328, "PBE0": 0.121, "ωB97M-V": -0.147, "Hartree–Fock": 0.321, "MP2": 0.114, "CCSD(T)": 0.094, "ZBL": 0.659, "Kr–C": 0.22, "Molière": 0.211}, {"distance_Å": 3.0, "r²SCAN": 0.003, "LDA": -0.173, "PBE0": 0.064, "ωB97M-V": -0.021, "Hartree–Fock": 0.213, "MP2": 0.053, "CCSD(T)": 0.04, "ZBL": 0.416, "Kr–C": 0.114, "Molière": 0.105}], "closest_approach": {"about": "The turning point of a head-on collision with that energy in the centre-of-mass frame, by interpolating each method's energies.", "values": [{"energy_eV": 1, "distance_Å": {"r²SCAN": 2.034, "LDA": 1.854, "PBE0": 2.032, "ωB97M-V": 1.983, "Hartree–Fock": 2.34, "MP2": 1.982, "ZBL": 2.622, "Kr–C": 2.344, "Molière": 2.361}, "formulas'_errors_in_%_of_r²SCAN's_distance": {"ZBL": 28.9, "Kr–C": 15.2, "Molière": 16.1}, "of_the_methods_but_Hartree–Fock": {"spread_in_%_of_r²SCAN's_distance": 8.9, "against_ZBL": "all stop the atoms closer together"}}, {"energy_eV": 3, "distance_Å": {"r²SCAN": 1.813, "LDA": 1.724, "PBE0": 1.815, "ωB97M-V": 1.806, "Hartree–Fock": 2.003, "MP2": 1.788, "ZBL": 2.179, "Kr–C": 2.019, "Molière": 2.057}, "formulas'_errors_in_%_of_r²SCAN's_distance": {"ZBL": 20.2, "Kr–C": 11.4, "Molière": 13.4}, "of_the_methods_but_Hartree–Fock": {"spread_in_%_of_r²SCAN's_distance": 5.0, "against_ZBL": "all stop the atoms closer together"}}, {"energy_eV": 10, "distance_Å": {"r²SCAN": 1.561, "LDA": 1.516, "PBE0": 1.563, "ωB97M-V": 1.566, "Hartree–Fock": 1.642, "MP2": 1.545, "CCSD(T)": 1.566, "ZBL": 1.744, "Kr–C": 1.673, "Molière": 1.73}, "formulas'_errors_in_%_of_r²SCAN's_distance": {"ZBL": 11.8, "Kr–C": 7.2, "Molière": 10.9}, "of_the_methods_but_Hartree–Fock": {"spread_in_%_of_r²SCAN's_distance": 3.3, "against_ZBL": "all stop the atoms closer together"}}, {"energy_eV": 30, "distance_Å": {"r²SCAN": 1.303, "LDA": 1.283, "PBE0": 1.304, "ωB97M-V": 1.307, "Hartree–Fock": 1.342, "MP2": 1.295, "CCSD(T)": 1.306, "ZBL": 1.396, "Kr–C": 1.369, "Molière": 1.44}, "formulas'_errors_in_%_of_r²SCAN's_distance": {"ZBL": 7.2, "Kr–C": 5.1, "Molière": 10.6}, "of_the_methods_but_Hartree–Fock": {"spread_in_%_of_r²SCAN's_distance": 1.8, "against_ZBL": "all stop the atoms closer together"}}, {"energy_eV": 100, "distance_Å": {"r²SCAN": 1.025, "LDA": 1.018, "PBE0": 1.025, "ωB97M-V": 1.026, "Hartree–Fock": 1.035, "MP2": 1.023, "CCSD(T)": 1.026, "ZBL": 1.065, "Kr–C": 1.057, "Molière": 1.135}, "formulas'_errors_in_%_of_r²SCAN's_distance": {"ZBL": 3.9, "Kr–C": 3.1, "Molière": 10.7}, "of_the_methods_but_Hartree–Fock": {"spread_in_%_of_r²SCAN's_distance": 0.8, "against_ZBL": "all stop the atoms closer together"}}, {"energy_eV": 300, "distance_Å": {"r²SCAN": 0.801, "LDA": 0.798, "PBE0": 0.801, "ωB97M-V": 0.801, "Hartree–Fock": 0.804, "MP2": 0.801, "CCSD(T)": 0.802, "ZBL": 0.803, "Kr–C": 0.8, "Molière": 0.871}, "formulas'_errors_in_%_of_r²SCAN's_distance": {"ZBL": 0.3, "Kr–C": -0.1, "Molière": 8.7}, "of_the_methods_but_Hartree–Fock": {"spread_in_%_of_r²SCAN's_distance": 0.5, "against_ZBL": "all stop the atoms closer together"}}, {"energy_eV": 1000, "distance_Å": {"r²SCAN": 0.567, "LDA": 0.565, "PBE0": 0.567, "ωB97M-V": 0.567, "Hartree–Fock": 0.568, "MP2": 0.567, "CCSD(T)": 0.567, "ZBL": 0.561, "Kr–C": 0.561, "Molière": 0.606}, "formulas'_errors_in_%_of_r²SCAN's_distance": {"ZBL": -1.0, "Kr–C": -1.1, "Molière": 6.9}, "of_the_methods_but_Hartree–Fock": {"spread_in_%_of_r²SCAN's_distance": 0.3, "against_ZBL": "all stop the atoms farther apart"}}, {"energy_eV": 3000, "distance_Å": {"r²SCAN": 0.3874, "LDA": 0.3869, "PBE0": 0.3874, "ωB97M-V": 0.3875, "Hartree–Fock": 0.3878, "MP2": 0.3876, "CCSD(T)": 0.3876, "ZBL": 0.3833, "Kr–C": 0.3834, "Molière": 0.3994}, "formulas'_errors_in_%_of_r²SCAN's_distance": {"ZBL": -1.1, "Kr–C": -1.0, "Molière": 3.1}, "of_the_methods_but_Hartree–Fock": {"spread_in_%_of_r²SCAN's_distance": 0.2, "against_ZBL": "all stop the atoms farther apart"}}]}, "momentum_transfer_cross_section": {"about": "The classical scattering integral of 1 − cos θ over the impact area, at that energy in the centre-of-mass frame, by our own quadrature. A calculated curve counts only where it's positive, so the pair's attraction is left out. The nuclear stopping is the energy that the moving atom loses to one at rest, integrated over the impact area, and so is that area times half its loss in a head-on collision. It's for the elements' mean masses, and leaves out electronic stopping.", "values": [{"energy_eV": 100, "area_Å²": {"r²SCAN": 3.84, "LDA": 3.78, "PBE0": 3.84, "ωB97M-V": 3.86, "Hartree–Fock": 3.95, "MP2": 3.82, "CCSD(T)": 3.85, "ZBL": 4.21, "Kr–C": 4.13, "Molière": 4.69}, "formulas'_errors_in_%_of_r²SCAN's_area": {"ZBL": 9.6, "Kr–C": 7.6, "Molière": 22.3}, "nuclear_stopping": {"Ar on Rh": {"energy_in_the_laboratory_eV": 139, "eV_Å²": {"r²SCAN": 215.0, "ZBL": 235.0}}, "Rh on Ar": {"energy_in_the_laboratory_eV": 358, "eV_Å²": {"r²SCAN": 553.0, "ZBL": 606.0}}}}, {"energy_eV": 300, "area_Å²": {"r²SCAN": 2.38, "LDA": 2.37, "PBE0": 2.38, "ωB97M-V": 2.39, "Hartree–Fock": 2.4, "MP2": 2.38, "CCSD(T)": 2.39, "ZBL": 2.47, "Kr–C": 2.45, "Molière": 2.87}, "formulas'_errors_in_%_of_r²SCAN's_area": {"ZBL": 3.5, "Kr–C": 2.7, "Molière": 20.6}, "nuclear_stopping": {"Ar on Rh": {"energy_in_the_laboratory_eV": 416, "eV_Å²": {"r²SCAN": 400.0, "ZBL": 414.0}}, "Rh on Ar": {"energy_in_the_laboratory_eV": 1073, "eV_Å²": {"r²SCAN": 1030.0, "ZBL": 1070.0}}}}, {"energy_eV": 1000, "area_Å²": {"r²SCAN": 1.29, "LDA": 1.28, "PBE0": 1.29, "ωB97M-V": 1.29, "Hartree–Fock": 1.29, "MP2": 1.29, "CCSD(T)": 1.29, "ZBL": 1.26, "Kr–C": 1.25, "Molière": 1.48}, "formulas'_errors_in_%_of_r²SCAN's_area": {"ZBL": -2.3, "Kr–C": -2.6, "Molière": 15.3}, "nuclear_stopping": {"Ar on Rh": {"energy_in_the_laboratory_eV": 1388, "eV_Å²": {"r²SCAN": 719.0, "ZBL": 703.0}}, "Rh on Ar": {"energy_in_the_laboratory_eV": 3576, "eV_Å²": {"r²SCAN": 1850.0, "ZBL": 1810.0}}}}, {"energy_eV": 3000, "area_Å²": {"r²SCAN": 0.629, "LDA": 0.627, "PBE0": 0.628, "ωB97M-V": 0.629, "Hartree–Fock": 0.63, "MP2": 0.629, "CCSD(T)": 0.629, "ZBL": 0.615, "Kr–C": 0.616, "Molière": 0.697}, "formulas'_errors_in_%_of_r²SCAN's_area": {"ZBL": -2.1, "Kr–C": -2.0, "Molière": 10.8}, "nuclear_stopping": {"Ar on Rh": {"energy_in_the_laboratory_eV": 4165, "eV_Å²": {"r²SCAN": 1050.0, "ZBL": 1030.0}}, "Rh on Ar": {"energy_in_the_laboratory_eV": 10728, "eV_Å²": {"r²SCAN": 2720.0, "ZBL": 2660.0}}}}]}, "electronic_states": {"about": "In r²SCAN. The screening is the energy as a share of the bare nuclei's repulsion. The spin is the excess of electrons with one spin over those with the other, or 2S. Where S² is well over S(S + 1), the determinant mixes several spin states, and its spin needn't be the true ground state's. Other methods' spins are given where their lowest configuration's differs. A dipole is positive if the second atom's end is. The next configuration's energy is over the lowest's, and is given only where one that was run lies within 1 eV. It has to differ in its numbers of σ, π, δ or φ electrons, or of doubly filled orbitals.", "values": [{"distance_Å": 0.25, "screening": 0.184, "electrons": "25 σ, 26 π, 12 δ", "spin": 3, "S²": 3.79, "highest_filled_level_eV": -5.31, "dipole_D": -0.1, "spin_in_other_methods": {"LDA": 1, "PBE0": 1, "ωB97M-V": 1, "Hartree–Fock": 1}, "next_configuration_eV": 0.05, "starts_tried": 20}, {"distance_Å": 0.3, "screening": 0.147, "electrons": "25 σ, 27 π, 11 δ", "spin": 3, "S²": 3.76, "highest_filled_level_eV": -5.35, "dipole_D": -0.32, "starts_tried": 24}, {"distance_Å": 0.35, "screening": 0.119, "electrons": "26 σ, 27 π, 10 δ", "spin": 3, "S²": 3.81, "highest_filled_level_eV": -5.8, "dipole_D": -1.16, "spin_in_other_methods": {"Hartree–Fock": 1, "MP2": 1, "CCSD(T)": 1}, "next_configuration_eV": 0.32, "starts_tried": 24}, {"distance_Å": 0.4, "screening": 0.0941, "electrons": "27 σ, 28 π, 8 δ", "spin": 1, "S²": 0.75, "highest_filled_level_eV": -6.22, "dipole_D": -1.69, "starts_tried": 10}, {"distance_Å": 0.45, "screening": 0.076, "electrons": "27 σ, 28 π, 8 δ", "spin": 1, "S²": 0.75, "highest_filled_level_eV": -5.24, "dipole_D": -1.95, "starts_tried": 6}, {"distance_Å": 0.5, "screening": 0.0623, "electrons": "27 σ, 28 π, 8 δ", "spin": 1, "S²": 0.75, "highest_filled_level_eV": -4.38, "dipole_D": -1.8, "starts_tried": 5}, {"distance_Å": 0.6, "screening": 0.0432, "electrons": "27 σ, 28 π, 8 δ", "spin": 1, "S²": 0.75, "highest_filled_level_eV": -3.74, "dipole_D": -0.82, "starts_tried": 6}, {"distance_Å": 0.7, "screening": 0.0304, "electrons": "27 σ, 28 π, 8 δ", "spin": 1, "S²": 0.75, "highest_filled_level_eV": -4.2, "dipole_D": -0.55, "starts_tried": 5}, {"distance_Å": 0.8, "screening": 0.0207, "electrons": "27 σ, 28 π, 8 δ", "spin": 1, "S²": 0.75, "highest_filled_level_eV": -5.09, "dipole_D": 0.24, "starts_tried": 6}, {"distance_Å": 0.9, "screening": 0.014, "electrons": "27 σ, 28 π, 8 δ", "spin": 1, "S²": 0.76, "highest_filled_level_eV": -5.49, "dipole_D": 0.98, "starts_tried": 6}, {"distance_Å": 1.0, "screening": 0.0096, "electrons": "27 σ, 28 π, 8 δ", "spin": 1, "S²": 0.76, "highest_filled_level_eV": -5.8, "dipole_D": 1.78, "next_configuration_eV": 0.8, "starts_tried": 6}, {"distance_Å": 1.1, "screening": 0.00675, "electrons": "27 σ, 28 π, 8 δ", "spin": 1, "S²": 0.76, "highest_filled_level_eV": -5.38, "dipole_D": 2.14, "next_configuration_eV": 0.0, "starts_tried": 8}, {"distance_Å": 1.2, "screening": 0.00477, "electrons": "28 σ, 27 π, 8 δ", "spin": 1, "S²": 0.75, "highest_filled_level_eV": -5.31, "dipole_D": 1.43, "next_configuration_eV": 0.43, "starts_tried": 10}, {"distance_Å": 1.3, "screening": 0.00338, "electrons": "28 σ, 27 π, 8 δ", "spin": 1, "S²": 0.76, "highest_filled_level_eV": -5.16, "dipole_D": 1.36, "next_configuration_eV": 0.58, "starts_tried": 12}, {"distance_Å": 1.4, "screening": 0.00238, "electrons": "28 σ, 27 π, 8 δ", "spin": 1, "S²": 0.76, "highest_filled_level_eV": -5.07, "dipole_D": 1.17, "next_configuration_eV": 0.52, "starts_tried": 12}, {"distance_Å": 1.5, "screening": 0.00167, "electrons": "28 σ, 27 π, 8 δ", "spin": 1, "S²": 0.76, "highest_filled_level_eV": -4.99, "dipole_D": 0.93, "next_configuration_eV": 0.36, "starts_tried": 21}, {"distance_Å": 1.6, "screening": 0.00115, "electrons": "28 σ, 27 π, 8 δ", "spin": 1, "S²": 0.76, "highest_filled_level_eV": -4.82, "dipole_D": 0.7, "next_configuration_eV": 0.09, "starts_tried": 18}, {"distance_Å": 1.8, "screening": 0.000495, "electrons": "28 σ, 28 π, 7 δ", "spin": 1, "S²": 0.76, "highest_filled_level_eV": -4.51, "dipole_D": 0.48, "next_configuration_eV": 0.29, "starts_tried": 22}, {"distance_Å": 2.0, "screening": 0.000201, "electrons": "28 σ, 28 π, 7 δ", "spin": 1, "S²": 0.77, "highest_filled_level_eV": -4.04, "dipole_D": 0.05, "spin_in_other_methods": {"Hartree–Fock": "3, though it failed on another state, which may be lower"}, "next_configuration_eV": 0.33, "starts_tried": 19}, {"distance_Å": 2.2, "screening": 9.52e-05, "electrons": "28 σ, 28 π, 7 δ", "spin": 1, "S²": 0.88, "highest_filled_level_eV": -3.78, "dipole_D": -0.36, "spin_in_other_methods": {"Hartree–Fock": 3}, "next_configuration_eV": 0.26, "starts_tried": 21}, {"distance_Å": 2.4, "screening": 6.75e-05, "electrons": "28 σ, 28 π, 7 δ", "spin": 1, "S²": 1.16, "highest_filled_level_eV": -3.81, "dipole_D": -0.75, "spin_in_other_methods": {"Hartree–Fock": 3}, "next_configuration_eV": 0.02, "starts_tried": 25}, {"distance_Å": 2.6, "screening": 3e-05, "electrons": "28 σ, 28 π, 7 δ", "spin": 3, "S²": 3.75, "highest_filled_level_eV": -4.39, "dipole_D": -1.86, "spin_in_other_methods": {"LDA": 1, "ωB97M-V": 1}, "next_configuration_eV": 0.12, "starts_tried": 20}, {"distance_Å": 2.8, "screening": 1.01e-05, "electrons": "28 σ, 28 π, 7 δ", "spin": 3, "S²": 3.75, "highest_filled_level_eV": -4.54, "dipole_D": -1.44, "spin_in_other_methods": {"LDA": 1, "ωB97M-V": 1}, "next_configuration_eV": 0.08, "starts_tried": 21}, {"distance_Å": 3.0, "screening": 8.47e-07, "electrons": "28 σ, 28 π, 7 δ", "spin": 3, "S²": 3.75, "highest_filled_level_eV": -4.66, "dipole_D": -1.07, "spin_in_other_methods": {"LDA": 1, "ωB97M-V": 1, "MP2": 1}, "next_configuration_eV": 0.05, "starts_tried": 21}]}, "convergence_with_the_basis": [{"distance_Å": 0.4, "r²SCAN_eV": {"double_zeta": 2766.0, "triple_zeta": 2745.1, "quadruple_zeta": 2742.5}, "triple_over_quadruple_in_%": 0.1}, {"distance_Å": 0.8, "r²SCAN_eV": {"double_zeta": 306.7, "triple_zeta": 301.6, "quadruple_zeta": 300.9}, "triple_over_quadruple_in_%": 0.3}, {"distance_Å": 1.3, "r²SCAN_eV": {"double_zeta": 31.86, "triple_zeta": 30.33, "quadruple_zeta": 30.23}, "triple_over_quadruple_in_%": 0.3}, {"distance_Å": 1.8, "r²SCAN_eV": {"double_zeta": 3.359, "triple_zeta": 3.204, "quadruple_zeta": 3.183}, "triple_over_quadruple_in_%": 0.7}], "against_VASP": {"about": "How close VASP's PAW files can come. These are other runs than those above: r²SCAN without spin and with Fermi smearing of 0.3 eV, for the pair and its atoms, so that both codes treat spin and occupations alike. The values are free energies. VASP had its PBE-made files, a cubic box of 11 Å and the stated cutoff. Its error is against PySCF with all electrons, and includes those of its frozen cores, its overlapping spheres, its cutoff and its box, and that of PySCF's basis. The box's reached 3.5% in tests with Cs, at 3 eV. VASP's error is given as a percentage only where the all-electron repulsion is over 3 eV. A null is a run that didn't converge or finish, as VASP's may not where its spheres overlap far.", "values": [{"distance_Å": 0.9, "all_electrons_eV": 180.8, "VASP_eV": {"Ar and Rh at 400 eV": 129.4, "Ar and Rh_pv at 400 eV": 166.7, "Ar_GW and Rh_sv_GW at 900 eV": 175.9}, "error_in_%": {"Ar and Rh at 400 eV": -28.4, "Ar and Rh_pv at 400 eV": -7.8, "Ar_GW and Rh_sv_GW at 900 eV": -2.7}}, {"distance_Å": 1.0, "all_electrons_eV": 111.7, "VASP_eV": {"Ar and Rh at 400 eV": 93.17, "Ar and Rh_pv at 400 eV": 111.9, "Ar_GW and Rh_sv_GW at 900 eV": 112.0}, "error_in_%": {"Ar and Rh at 400 eV": -16.6, "Ar and Rh_pv at 400 eV": 0.2, "Ar_GW and Rh_sv_GW at 900 eV": 0.3}}, {"distance_Å": 1.1, "all_electrons_eV": 70.9, "VASP_eV": {"Ar and Rh at 400 eV": 67.84, "Ar and Rh_pv at 400 eV": 75.42, "Ar_GW and Rh_sv_GW at 900 eV": 72.82}, "error_in_%": {"Ar and Rh at 400 eV": -4.3, "Ar and Rh_pv at 400 eV": 6.4, "Ar_GW and Rh_sv_GW at 900 eV": 2.7}}, {"distance_Å": 1.2, "all_electrons_eV": 45.77, "VASP_eV": {"Ar and Rh at 400 eV": 48.0, "Ar and Rh_pv at 400 eV": 49.82, "Ar_GW and Rh_sv_GW at 900 eV": 47.64}, "error_in_%": {"Ar and Rh at 400 eV": 4.9, "Ar and Rh_pv at 400 eV": 8.9, "Ar_GW and Rh_sv_GW at 900 eV": 4.1}}, {"distance_Å": 1.3, "all_electrons_eV": 29.76, "VASP_eV": {"Ar and Rh at 400 eV": 32.14, "Ar and Rh_pv at 400 eV": 32.1, "Ar_GW and Rh_sv_GW at 900 eV": 30.96}, "error_in_%": {"Ar and Rh at 400 eV": 8.0, "Ar and Rh_pv at 400 eV": 7.9, "Ar_GW and Rh_sv_GW at 900 eV": 4.0}}, {"distance_Å": 1.4, "all_electrons_eV": 19.28, "VASP_eV": {"Ar and Rh at 400 eV": 20.61, "Ar and Rh_pv at 400 eV": 20.33, "Ar_GW and Rh_sv_GW at 900 eV": 19.89}, "error_in_%": {"Ar and Rh at 400 eV": 6.9, "Ar and Rh_pv at 400 eV": 5.5, "Ar_GW and Rh_sv_GW at 900 eV": 3.2}}, {"distance_Å": 1.5, "all_electrons_eV": 12.32, "VASP_eV": {"Ar and Rh at 400 eV": 12.89, "Ar and Rh_pv at 400 eV": 12.7, "Ar_GW and Rh_sv_GW at 900 eV": 12.58}, "error_in_%": {"Ar and Rh at 400 eV": 4.7, "Ar and Rh_pv at 400 eV": 3.1, "Ar_GW and Rh_sv_GW at 900 eV": 2.2}}, {"distance_Å": 1.6, "all_electrons_eV": 7.684, "VASP_eV": {"Ar and Rh at 400 eV": 7.925, "Ar and Rh_pv at 400 eV": 7.813, "Ar_GW and Rh_sv_GW at 900 eV": 7.786}, "error_in_%": {"Ar and Rh at 400 eV": 3.1, "Ar and Rh_pv at 400 eV": 1.7, "Ar_GW and Rh_sv_GW at 900 eV": 1.3}}, {"distance_Å": 1.8, "all_electrons_eV": 2.683, "VASP_eV": {"Ar and Rh at 400 eV": 2.771, "Ar and Rh_pv at 400 eV": 2.715, "Ar_GW and Rh_sv_GW at 900 eV": 2.689}}, {"distance_Å": 2.0, "all_electrons_eV": 0.72, "VASP_eV": {"Ar and Rh at 400 eV": 0.756, "Ar and Rh_pv at 400 eV": 0.743, "Ar_GW and Rh_sv_GW at 900 eV": 0.717}}, {"distance_Å": 2.2, "all_electrons_eV": 0.058, "VASP_eV": {"Ar and Rh at 400 eV": 0.075, "Ar and Rh_pv at 400 eV": 0.078, "Ar_GW and Rh_sv_GW at 900 eV": 0.056}}]}, "notes_on_the_results": {"doubts": ["CCSD(T) isn't given at 2 Å, where it probably missed its lowest state.", "At 2.4 Å a coupled-cluster amplitude is over 0.25, so one determinant describes the pair poorly, and MP2 and CCSD(T) are less sure there."]}, "run_times": ["a free atom's levels in PySCF, in r²SCAN and then Hartree–Fock, to choose its frozen core, 2 runs (1 atoms): 3 to 23 s each on 16 vCPUs (AMD EPYC).", "all-electron runs of a free atom in PySCF: a search of its configurations in r²SCAN, and then LDA, PBE0, ωB97M-V, Hartree–Fock, MP2 and CCSD(T), 2 runs (1 atoms): 6 to 159 s each on 16 vCPUs (Intel Xeon).", "all-electron runs of the pair at each distance in PySCF: a search of its configurations in r²SCAN, and then LDA, PBE0, ωB97M-V, Hartree–Fock, MP2 and CCSD(T) (2 atoms): 1,942 s on 32 vCPUs (AMD EPYC).", "a search of the pair's configurations, in all-electron Hartree–Fock in PySCF (2 atoms): 1,145 s on 16 vCPUs (Intel Xeon).", "all-electron runs of a free atom in PySCF, from each high-spin filling of its s and d orbitals: r²SCAN, LDA, PBE0, ωB97M-V, Hartree–Fock, MP2 and CCSD(T) (1 atoms): 159 s on 16 vCPUs (AMD EPYC).", "all-electron r²SCAN single points without spin in PySCF, of the pair and its atoms (2 atoms): 68 s on 16 vCPUs (AMD EPYC)."]}